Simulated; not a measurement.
{"formula": "SrPd2P2", "space_group": "P4/mmm", "property": "plasma frequency and Fermi velocity", "method": {"name": "r²SCAN", "program": "The DFT code and BoltzTraP2 26.3.1", "known_error": "In our tests on 28 metals, its plasma frequencies missed the measured ones by 13% in the median and were mostly too high, most of all in the magnets Fe and FeSn, at 1.7 and 2.6 times the measured."}, "notes": ["BoltzTraP2 interpolated the bands from 210 irreducible k-points. The sums over the Fermi surface are at 300 K, without spin–orbit coupling. The plasma frequency is Drude's, unscreened. All electrons are taken to have one mean free path λ, which isn't calculated. Correlations that make electrons heavier are left out."], "caution": "The crystal's structure or ground state is in some doubt; see the notes after the results.", "structure": {"cell": {"a": 4.202, "c": 5.063}, "sites": [["Sr", "1a", 0, 0, 0], ["Pd", "2e", 0, 0.5, 0.5], ["P", "2h", 0.5, 0.5, 0.227]], "relaxed_in": "r²SCAN", "starting_structure": "a calculated one from the Alexandria database"}, "values": {"plasma_frequency_eV": 4.42, "rms_fermi_velocity_1e5_m_per_s": 6.13, "resistivity_times_mean_free_path_1e-16_ohm_m2": 17.8, "lowest_plasma_frequency_eV": 4.33, "highest_plasma_frequency_eV": 4.6, "resistivity_times_mean_free_path_along_best_axis_1e-16_ohm_m2": 15.8, "resistivity_times_mean_free_path_along_worst_axis_1e-16_ohm_m2": 18.9}, "ground_state": {"method": "r²SCAN", "program": "dft", "energy_above_hull_meV_per_atom": 27, "magnetic_order": "none"}, "notes_on_the_results": {"notes": ["The plasma frequency is 4.33 eV in the ab plane and 4.60 along c, with a root mean square of 4.42. On their own k-mesh, these sums have 0.36 states per eV and atom at the Fermi level.", "The resistivity times λ is 18.9 × 10⁻¹⁶ Ω m² in the ab plane and 15.8 along c, with a harmonic mean of 17.8.", "The remaining notes are on the crystal's structure and ground state.", "Another structure of this formula, a measured one (COD 1538576) in space group I4/mmm, lies 21 meV per atom below the crystal."]}, "run_times": {"this_property": ["r²SCAN single point with band energies, 3 runs (5 atoms, 490 k-points): from 9 s (bands at 90 k-points) to 12 s (bands at 320 k-points) on 4 vCPUs, summing to 31 s.", "BoltzTraP2, band interpolation and Boltzmann transport, 2 runs (5 atoms, 4 bands): 9 s (210 irreducible k-points) and 10 s (90 irreducible k-points) on 4 vCPUs (AMD EPYC).", "Together these used 3.3 vCPU-minutes."]}}